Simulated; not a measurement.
{"formula": "CuNbO3", "space_group": "C2/m", "property": "point defect", "of": {"defect": "O vacancy", "site": ["O", "4i", 0.1287, 0, 0.4435]}, "method": {"name": "r²SCAN supercell at one k-point, searched from several starting structures in PBEsol, corrected for its size, and set against HSE06's band edges", "program": "VASP 6.6.1, with our DFT code for the band edges and the permittivity, and pydefect 0.10.1 for the correction", "known_error": "Seven anion vacancies' levels were 0.6 eV from measured ones on average; formation energies were 0.5 eV off for Schottky and Frenkel pairs, nearly all in halides, and a like calculation of neutral oxygen vacancies was 0.8 eV off."}, "notes": ["O₂ is taken as no richer than at 1000 K and 1 bar, and all else is at 0 K.", "Only the nearest neighbours are listed, so longer bonds may be left out.", "The remaining notes are on the crystal's structure and ground state.", "r²SCAN binds monovalent Cu in oxides too weakly against divalent Cu and the metal, by about 0.1 eV for each Cu atom in our test against measurement. So it makes Cu₂O unstable against CuO and Cu, though the real one is stable.", "r²SCAN puts Cu's and Ag's filled d levels too high, so such a compound's gap is typically 0.8 to 1.5 eV too narrow, and can close."], "caution": "Some of these results are doubtful; see the notes after them.", "structure": {"cell": {"a": 9.545, "b": 8.549, "c": 6.746, "beta": 90.47}, "sites": [["Cu", "4g", 0, 0.1536, 0], ["Cu", "4i", 0.2184, 0, 0.2057], ["Nb", "4h", 0, 0.2015, 0.5], ["Nb", "4i", 0.2519, 0, 0.7297], ["O", "4i", 0.1287, 0, 0.4435], ["O", "4i", 0.3161, 0, 0.9803], ["O", "8j", 0.0956, 0.1636, 0.761], ["O", "8j", 0.131, 0.3381, 0.3913]], "relaxed_in": "r²SCAN", "starting_structure": "a measured one from the Crystallography Open Database"}, "values": {"host_band_gap_eV": 2.21, "stable_charges": [2, 0], "further_charges_may_be_stable": true, "transition_levels": [{"charges": "+2/0", "above_valence_band_eV": 1.51, "below_conduction_band_eV": 0.7}], "formation_energy_with_fermi_level_at_valence_band_top_eV": {"+2": 0.41, "0": 3.42}, "formation_energy_with_fermi_level_in_mid_gap_eV": 2.61, "growth_for_these_energies": {"favours_the_defect": "most", "chemical_potentials_from_elements_at_0_K_eV": {"O": -1.54}, "in_equilibrium_with": ["the phases into which the crystal would decompose, in its place", "elemental Cu", "solid Nb₂O₅ from the Materials Project"]}}, "ground_state": {"method": "r²SCAN", "program": "our DFT code", "energy_above_hull_meV_per_atom": 32, "magnetic_order": "none"}, "notes_on_the_results": {"notes": ["Charges from +2 to 0 were calculated, in a supercell of 80 atoms whose images lie 10.9 Å apart. There, at one mean-value k-point, away from Γ, VASP relaxed nine defect structures with PBEsol, and then, with r²SCAN, the best at each charge that the defect held. A relaxation stops, often at its first step in the second functional, once it is predicted to gain under 4 meV more in the first or 8 meV in the second, and that gain is counted. One that runs out of steps may have up to 50 meV left. The size correction (after Kumagai and Oba) uses a static permittivity of 10 to 26 by axis. Of three sites it is on the one that is lowest at a charge of +2, by 0.03 and 0.84 eV in PBEsol. Its other charges were started only there, and on another site its levels may differ. Of the four sites that O has, only three were calculated.", "Aligned by the mean electrostatic potential, HSE06's valence-band top lies 0.71 eV below r²SCAN's, and its conduction-band bottom 0.26 eV above r²SCAN's, whose gap is 1.24 eV with the supercell's settings. Unless it is said below, a deep level stays put while those edges move, so its depth changes by that edge's shift.", "The level (+2/0) takes more than one electron at once (negative U), and there the charge +1 lies 0.12 eV higher with its electron self-trapped (and its self-interaction taken out).", "At a charge of +2, one Cu atom nearby moves 1.3 Å, and then has 3 O at 1.83 to 2.21 Å. At a charge of 0, its nearest Cu (at first 1.82 Å away) moves about 0.6 Å inwards, and its 2 nearest Nb (at first 2.15 Å away) move by under 0.05 Å on average.", "These energies put the crystal 32 meV per atom above its competing phases of other formulas, so it is taken as level with them, which narrows the chemical potentials' range or fixes them.", "The following capture's numbers are only for information, and aren't settled, since one of its two states is never stable. At a charge of +1 the defect can capture a hole from the valence-band top, which frees 1.63 eV. The atoms then move, by 1.4 amu^½ Å in mass-weighted distance, and give 0.40 eV to phonons, so the emission peaks at 1.22 eV. Of that relaxation, 0.23 eV is the correction for the cell's size, mostly for the ions' polarisation beyond it. The motion and its forces are only those within the cell. By the forces that set off that motion, the phonons' mean energy is 79 meV, and so the Huang–Rhys factor is 5.1. That makes the band 0.42 eV wide at half its height in the cold, and 0.44 eV at 300 K. The two states' parabolas cross 0.93 eV up, which is the classical barrier to capture without light. Any error in HSE06's gap passes into these energies. This capture is at the level (+2/+1), 1.63 eV above the valence-band top and 0.58 eV below the conduction-band bottom. That isn't among the levels above, since the state at a charge of +1 misses being stable by 0.12 eV where it comes nearest. In that state the electron traps itself. 44% of its orbital is on one Nb, with 32% in all on three more Nb, up to 5.8 Å away. The first Nb's 5 bonds to O, of 1.82 to 2.07 Å, lengthen by between 0.00 and 0.04 Å.", "No run was made at a negative charge, since the search stops where PBEsol shows no level of the defect's own for more electrons, so such a state isn't ruled out.", "With the Fermi level at the valence-band top, the formation energy is 2.04 eV at a charge of +1. By these runs that charge is never stable."]}, "run_times": {"this_property": ["Our DFT code, r²SCAN single point (20 atoms, 36 k-points): 9 s on 4 vCPUs (AMD EPYC).", "Our DFT code, HSE06 single point with band energies (20 atoms, 75 k-points, bands at 5 k-points): 4.6 min on 16 vCPUs (AMD EPYC).", "Our DFT code, r²SCAN single point with band energies (20 atoms, 72 k-points, bands at 4 k-points): 12 s on 4 vCPUs (AMD EPYC).", "Our DFT code, r²SCAN DFPT Γ-point phonons, permittivity and Born charges with their ground state (20 atoms, 96 k-points, further k-points of its own for the field's response): 1.8 min on 16 vCPUs (AMD EPYC).", "pydefect, finite-size charge corrections, 13 runs: 1 to 6 s each on 4 vCPUs (AMD EPYC), summing to 47 s.", "Its runs, timed or not, include those on the perfect crystal, and any on an element, but not those behind its hull of competing phases."]}}